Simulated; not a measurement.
{"step": "Ti(CH3CH(CH3)O)4* → TiO(CH3CH(CH3)O)3* + CH3CHCH3*", "face": "TiN(100)", "about": "Part of a network of reactions for the thermal atomic layer deposition of TiN on itself. The slab was cut from the crystal at rev-vdW-DF2's lattice (a = 4.230 Å), and is 6.4 Å thick, with its lowest 50% of atoms held and N and Ti outermost. In rev-vdW-DF2 it had the lowest surface energy of 6 endings with the film's own formula, of 6 low-index faces that aren't polar, each in its smallest cell. In rev-vdW-DF2's tests of this slab with Cl, CO and an adatom, a finer k-mesh than the energies' moved an energy of adsorption by up to 0.03 eV (1.4%), a wider cell (where the site was the same) by 0.010 eV (0.5%), and more held layers by 0.12 eV (6.2%), where the percentages are of those energies' mean size. Its low work function can bring the program's warning of density in the vacuum, but 7.5 Å more vacuum moved the energies of NH₃, NH₂ and Br by under 0.001 eV (0.1% of their binding). Vibrations are taken on a rigid slab, so by the reduced mass the stretch of a bond to one of its N, other than H's, can be a quarter or more too low.", "method": "Plane-wave PAW DFT in our DFT code. rev-vdW-DF2 made the structures and vibrations, from starts that learned potentials proposed, and r²SCAN+rVV10, optB88-vdW and RPBE are single points on those structures. optB88-vdW is close kin to rev-vdW-DF2, so their agreement shows little, and RPBE has no dispersion, so it binds large fragments too weakly. A star marks what is adsorbed. Each fragment is alone in its cell on a clean face, where a film that grows is crowded and rough. Energies are electronic, with no zero-point energy unless they say so. The slab is Ti60N60, with its lowest 60 atoms held, in a cell of 1.34 nm² by 25 Å, with a dipole correction. Its k-mesh is 2×2 shifted for structures and 2×2 shifted for energies, which are extrapolated from a Gaussian smearing of 0.2 eV. Each energy had a search for lower electronic states. rev-vdW-DF2's also tested for a magnet, and the other methods have spin only where it found one. Wavenumbers are with the slab held still, so by the reduced mass the stretch of a bond to one of its atoms is too low, by up to about half where that atom is much the lighter. Reactants and products are each at their lowest found, and apart, from runs that aren't among those timed here. For a metal complex that any cycle doses, a whole silane, H2, O2, O3 and N2O, that is only among the forms in which it lands from the gas. Free molecules and solids were relaxed in rev-vdW-DF2 too, in cells and meshes of their own, and each method has one cutoff for them and the slab. Atoms count as bonded within 1.22 times the sum of their covalent radii plus 0.1 Å, and hollows of different stacking aren't told apart.", "search": "The learned potential PET-MAD began 18 scans and 40 guesses with the bonds half made, and refined the lowest, which it also tried at 24 other places. Another learned potential climbed from 32 copies of the lowest tops. DFT tried 3 of the lowest paths, and a lower one may exist. Moves between sites and conformers are taken to be faster than the step. One calculator jumped between all these structures, which is the likely cause of any warning on its trajectory's energy.", "known_errors": ["Against 15 barriers of small molecules on Ru, Rh, Ir and NiAl, derived from measurements (three are those of functionals that match molecular beams, one of them RPBE), the mean absolute error was 0.41 eV (46% of the mean size) in rev-vdW-DF2, 0.50 (55%) in r²SCAN+rVV10, 0.35 (39%) in optB88-vdW and 0.16 (18%) in RPBE. On average rev-vdW-DF2 put the 7 from the gas 0.56 eV (77%) too low, the 5 splittings on the surface 0.29 eV (31%) too low and the 3 recombinations 0.28 eV (22%) too high. In rev-vdW-DF2, 29 differences between them of over 0.2 eV (0.87 on average) were 58% off, and 86% had the right sign. So rev-vdW-DF2 missed our pass mark (0.2 eV and 25%, with differences under 50% off and 85% right in sign). RPBE met it. Trends between faces are barely tested. No measured case had a halogen, a precursor or a large ligand, or was on Mo or a silicide.", "In all 26 whole reactions that were checked against tabulated enthalpies (of metal halides, carbonyls and RuO₄), all four methods put the way from the gaseous precursor to the film too far uphill, by a mean 1.6 to 1.9 eV a molecule (47% to 57% of the mean size). Their spread doesn't show this error, and how it's shared among the steps is unknown.", "A random 162 steps were searched again on PET-MAD alone, about three times as hard and from another seed. In rev-vdW-DF2 its top was over 0.1 eV lower (about 14% of a typical barrier) in 24, and that much higher in 11. Only 10 of the lower ones were converged saddles that lead to the products, and those were at most 0.5 eV lower.", "As a test of the program alone, VASP made r²SCAN+rVV10 single points on the same structures for 1099 steps of smaller fragments without spin. Its barriers differed from our DFT code's by a mean 0.004 eV (0.6% of their mean size), and by at most 0.03."], "outcome": "The top is a saddle that was converged on DFT's forces, with a negative curvature along its mode. DFT relaxations from its two sides gave the structures before and after it. Those could stop at 0.05 eV/Å, so either may be a shelf and no true minimum.", "top_above_the_reactants_eV": {"rev-vdW-DF2": 1.17, "r²SCAN+rVV10": 1.16, "optB88-vdW": 1.12, "RPBE": 1.14, "range": "0.05 eV, 4% of their mean size (0.05 eV without RPBE)"}, "top_above_the_free_molecule_eV": {"rev-vdW-DF2": -2.74, "r²SCAN+rVV10": -3.45, "optB88-vdW": -3.25, "RPBE": 0.8, "range": "4.25 eV, 166% of their mean size (0.71 eV without RPBE)", "signs": "differ, but only by RPBE's"}, "reaction_energy_eV": {"rev-vdW-DF2": -0.27, "r²SCAN+rVV10": -0.52, "optB88-vdW": -0.32, "RPBE": -0.64, "range": "0.37 eV, 85% of their mean size (0.25 eV without RPBE)", "signs": "agree"}, "rates": {"about": "By transition-state theory, at kT/h over the highest in free energy of the top and the two sides, with no tunnelling, diffusion or count of equivalent paths. Where two fragments meet, a constant is per site, and is to be multiplied by both coverages. The adsorbate's atoms vibrate harmonically on a rigid slab, with imaginary modes and those under 50 cm⁻¹ raised to that, which understates the entropy of what is loosely bound.", "°C": [200, 300, 400], "forward": {"rev-vdW-DF2_zero_point_change_to_the_top_eV": -0.14, "rev-vdW-DF2_prefactor_over_the_top_at_300_°C_per_s": "3.8e+13", "log10_rate_constant_per_s": {"rev-vdW-DF2": [2.6, 4.6, 6.0], "r²SCAN+rVV10": [2.7, 4.6, 6.1], "optB88-vdW": [3.0, 5.0, 6.3], "RPBE": [2.9, 4.8, 6.2], "range": [0.4, 0.4, 0.3], "range_without_RPBE": [0.4, 0.4, 0.3]}}, "backward": {"rev-vdW-DF2_zero_point_change_to_the_top_eV": -0.03, "rev-vdW-DF2_prefactor_over_the_top_at_300_°C_per_s": "5.3e+12", "log10_rate_constant_per_s": {"rev-vdW-DF2": [-2.3, 0.3, 2.2], "r²SCAN+rVV10": [-4.8, -1.7, 0.5], "optB88-vdW": [-2.4, 0.3, 2.2], "RPBE": [-5.9, -2.6, -0.3], "range": [3.6, 2.9, 2.5], "range_without_RPBE": [2.5, 2.0, 1.7]}}, "from_the_gas": {"about": "Of an ideal gas that is trapped at every collision, and then either leaves or takes this step, on 15 sites a nm².", "collisions_per_site_and_s_at_10_Pa": [4800.0, 4400.0, 4000.0], "log10_chance_per_collision": {"rev-vdW-DF2": [0.0, 0.0, 0.0], "r²SCAN+rVV10": [0.0, 0.0, 0.0], "optB88-vdW": [0.0, 0.0, 0.0], "RPBE": [-17.2, -15.8, -14.8], "range": [17.2, 15.8, 14.8], "range_without_RPBE": [0.0, 0.0, 0.0]}}}, "in_rev-vdW-DF2": {"apart": {"Ti(CH3CH(CH3)O)4*": "Ti to 1 N and 4 Ti; O to 1 Ti (×4)", "TiO(CH3CH(CH3)O)3*": "Ti to 1 N and 4 Ti; O to 1 Ti (×4)", "CH3CHCH3*": "C to 1 Ti"}, "along_the_path": {"before": {"eV_against_the_top_on_the_structures_mesh": -1.14, "parting_C17–O23_Å": 1.42, "bonded": "Ti to 1 N and 4 Ti; O to 1 Ti (×4)"}, "top": {"eV_against_the_top_on_the_structures_mesh": 0.0, "parting_C17–O23_Å": 2.09, "bonded": "Ti to 1 N and 4 Ti; O to 1 Ti (×4)"}, "after": {"eV_against_the_top_on_the_structures_mesh": -0.38, "parting_C17–O23_Å": 3.5, "bonded": "Ti to 1 N and 4 Ti; O to 1 Ti (×4)"}}, "at_the_top": {"bonds_to_the_slab_Å": {"Ti1–N(s)": [1.92], "Ti1–Ti(s)": [2.79, 2.91, 2.93, 3.0], "O12–Ti(s)": [2.1], "O23–Ti(s)": [1.93], "O34–Ti(s)": [2.09], "O45–Ti(s)": [2.04]}, "own_bonds_Å": {"C2–C6": 1.53, "C6–C8": 1.53, "Ti1–O12": 2.02, "C6–O12": 1.42, "C13–C17": 1.48, "C17–C19": 1.48, "Ti1–O23": 1.88, "C24–C28": 1.53, "C28–C30": 1.53, "Ti1–O34": 2.02, "C28–O34": 1.42, "C35–C39": 1.53, "C39–C41": 1.53, "Ti1–O45": 2.07, "C39–O45": 1.42}, "bader_charge_e": -1.08, "bader_charges_e": {"Ti1": 1.93, "C2": 0.01, "C6": 0.54, "C8": 0.01, "O12": -1.16, "C13": 0.02, "C17": 0.08, "C19": 0.03, "O23": -1.05, "C24": 0.02, "C28": 0.55, "C30": 0.01, "O34": -1.17, "C35": 0.01, "C39": 0.56, "C41": 0.01, "O45": -1.18}, "work_function_eV": {"clean": 3.18, "with_it": 2.67}, "d_band_centre_of_the_bonded_atoms_when_clean_eV": 0.79, "moment_of_the_cell_μB": 0.09, "largest_move_of_a_slab_atom_Å": 0.26, "wavenumbers_cm-1": "420i 36 44 45 60 67 76 88 94 99 100 121 125 141 144 157 173 185 194 201 202 213 218 222 229 236 239 245 267 277 281 285 305 330 344 353 393 395 403 418 432 450 491 503 510 516 527 543 745 816 820 824 875 884 886 888 896 901 906 906 939 944 944 954 987 1096 1099 1104 1109 1109 1113 1124 1138 1142 1145 1146 1288 1292 1295 1299 1300 1307 1307 1317 1326 1329 1330 1336 1337 1344 1348 1402 1407 1413 1418 1420 1421 1427 1429 1431 1435 1436 1437 1441 1453 1456 1460 2671 2685 2800 2818 2832 2894 2919 2920 2923 2926 2929 2930 2933 2971 2975 2976 2984 2992 2993 2999 3000 3003 3007 3015 3017 3020 3036 3090", "structure_Å": "Ti1 0.00 0.00 1.94; C2 3.64 -1.93 3.32; H3 3.90 -2.68 4.08; H4 4.14 -2.20 2.38; H5 4.02 -0.95 3.65; C6 2.13 -1.87 3.13; H7 1.76 -2.87 2.81; C8 1.44 -1.48 4.43; H9 1.83 -0.50 4.78; H10 1.63 -2.22 5.22; H11 0.35 -1.40 4.30; O12 1.79 -0.93 2.11; C13 -3.23 -2.84 2.99; H14 -3.35 -2.09 2.16; H15 -3.69 -3.78 2.67; H16 -3.82 -2.43 3.83; C17 -1.80 -3.00 3.34; H18 -1.45 -2.45 4.22; C19 -1.03 -4.22 2.99; H20 -0.40 -4.57 3.82; H21 -1.68 -5.05 2.67; H22 -0.32 -4.01 2.15; O23 -0.95 -1.63 2.01; C24 -3.06 2.70 3.29; H25 -3.88 2.79 4.02; H26 -3.41 3.15 2.34; H27 -2.20 3.28 3.65; C28 -2.68 1.24 3.08; H29 -3.57 0.68 2.72; C30 -2.20 0.61 4.38; H31 -1.93 -0.44 4.23; H32 -1.31 1.16 4.76; H33 -2.98 0.66 5.16; O34 -1.66 1.13 2.09; C35 3.19 2.36 3.10; H36 3.64 2.67 4.05; H37 3.54 1.34 2.85; H38 3.55 3.07 2.33; C39 1.66 2.40 3.17; H40 1.36 1.82 4.08; C41 1.13 3.82 3.32; H42 1.48 4.44 2.48; H43 0.03 3.82 3.33; H44 1.50 4.28 4.26; O45 1.08 1.76 2.05; Ti(s) 1.95 -1.05 0.02; Ti(s) -1.06 -1.80 0.09; Ti(s) -1.81 1.21 0.01; Ti(s) 1.20 1.97 0.02; N(s) 0.06 0.08 0.02"}}, "notes": ["Whatever has over nine atoms other than H is in a wider cell than the rest. Each energy is taken against its own cell's clean slab."], "run_times": ["a search for a fragment's poses with the learned potential PET-MAD (165 atoms): 2,953 s on 16 vCPUs (AMD EPYC).", "a search for a step's saddles with the learned potential PET-MAD (165 atoms): 3,297 s on 16 vCPUs (AMD EPYC).", "rev-vdW-DF2 search for a saddle and its ends in our DFT code, with the learned potential PET-MAD choosing the steps (165 atoms): 4,184 s on 16 vCPUs (AMD EPYC).", "rev-vdW-DF2 relaxation of a slab in our DFT code (120 atoms): 53 s on 16 vCPUs (AMD EPYC).", "rev-vdW-DF2 single point on a slab in our DFT code, with a search for lower electronic states, 3 runs (120 to 165 atoms): 85 to 2,326 s each on 16 vCPUs (AMD EPYC, Intel Xeon).", "r²SCAN+rVV10 single point on a slab in our DFT code, with a search for lower electronic states, 2 runs (120 to 165 atoms): 297 to 540 s each on 16 vCPUs (AMD EPYC, Intel Xeon).", "optB88-vdW single point on a slab in our DFT code, with a search for lower electronic states, 2 runs (120 to 165 atoms): 63 to 419 s each on 16 vCPUs (AMD EPYC).", "RPBE single point on a slab in our DFT code, with a search for lower electronic states, 2 runs (120 to 165 atoms): 45 to 798 s each on 16 vCPUs (Intel Xeon).", "searches for saddles and their ends with a learned potential, and not DFT (165 atoms): 37 s on one shared H100.", "rev-vdW-DF2 force constants of an adsorbate by finite differences in our DFT code, 8 runs (165 atoms): 1,394 to 5,189 s each on 16 vCPUs (AMD EPYC, Intel Xeon)."]}